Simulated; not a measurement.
{"formula": "Zr6FeSb2", "space_group": "P-62m", "property": "electric field gradients and quadrupole couplings", "method": {"name": "r²SCAN", "program": "dft", "known_error": "In our tests on 74 crystals, none a known magnet or with a U, 83 quadrupole couplings lay typically 10% from the measured ones, but small ones can be far off, and in four salts with nearly degenerate d orbitals Fe's Mössbauer splittings were mostly 1.6 to 3 times too large."}, "notes": ["The gradients are for atoms at rest. Vzz is the tensor's principal value of largest size. A coupling is the size of eQVzz/h, for the isotope's tabulated quadrupole moment Q (Stone, IAEA, INDC(NDS)-0833, 2021). A site's number counts its element's sites in the structure's order.", "Spin–orbit coupling is left out, which can move the gradients at and beside Sb. In our tests it moved some heavy elements' by next to nothing, and Bi's in Bi₂Se₃ by over half.", "The gradients are those of the magnetic state, whose order, uneven filling of the orbitals or slight distortion can give a site a gradient or an asymmetry that the structure's symmetry forbids. Where it makes a site's atoms differ, the largest is given. An NQR line leaves out the hyperfine field of that order, which would split it.", "The remaining notes are on the crystal's structure and ground state.", "r²SCAN can give a metal moments that are too large, or that the real one lacks, and can choose the wrong order."], "caution": "Some of these results are doubtful; see the notes after them.", "values": {"sites": {"Zr1": {"Vzz_1e21_V_per_m2": 5.27, "asymmetry": 0.8, "isotope": "91Zr", "quadrupole_coupling_size_MHz": 22.4, "highest_NQR_line_MHz": 6.13}, "Zr2": {"Vzz_1e21_V_per_m2": -2.25, "asymmetry": 0.27, "isotope": "91Zr", "quadrupole_coupling_size_MHz": 9.59, "highest_NQR_line_MHz": 2.84}, "Fe": {"Vzz_1e21_V_per_m2": null}, "Sb": {"Vzz_1e21_V_per_m2": 1.18, "asymmetry": 0.05, "Vzz_axis": "along c", "isotope": "121Sb", "quadrupole_coupling_size_MHz": 15.5, "highest_NQR_line_MHz": 4.66}}}, "structure": {"cell": {"a": 7.773, "c": 3.699}, "sites": [["Zr", "3f", 0.4038, 0, 0], ["Zr", "3g", 0.7606, 0, 0.5], ["Fe", "1a", 0, 0, 0], ["Sb", "2d", "1/3", "2/3", 0.5]], "relaxed_in": "r²SCAN", "starting_structure": "a calculated one from the Materials Project"}, "ground_state": {"method": "r²SCAN", "program": "dft", "energy_above_hull_meV_per_atom": 0, "magnetic_order": "antiferromagnetic"}, "notes_on_the_results": {"notes": ["In 10²¹ V/m², Vzz comes out as +0.21 (asymmetry 0.07) at Fe. That isn't given as a value, since it changes much with the k-points.", "By Löwdin's projections, Sb's p orbital along the axis of Vzz holds 1.24 electrons, and the two across it 1.27 each on average. These counts move charge from anions to cations, so they compare only between sites with like neighbours, and to about 0.03 electron. So small an imbalance says little about the gradient.", "At Zr1 and Zr2, a coarser mesh of k-points may change the gradient by up to a quarter, or by 0.04 × 10²¹ V/m² where it is small.", "Where the asymmetry is near 1, Vzz's sign and axis say little."]}, "run_times": {"this_property": ["r²SCAN single point with electric field gradients, 2 runs (18 atoms, spin-polarised): 63 s (240 k-points) and 1.9 min (504 k-points) on 16 vCPUs (AMD EPYC).", "r²SCAN single point (18 atoms, 312 k-points, spin-polarised): 2.2 min on 16 vCPUs (Intel Xeon).", "Together these used 83 vCPU-minutes."]}}